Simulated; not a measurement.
{"series": "H in the O vacancy + H on a nearby anion → the vacancy + H₂, in a cell of charge +2, at the vacancy that O74 leaves in a stack of amorphous Al₂O₃ on amorphous InGa₃Zn₂O₈, and in stacks made from the same glass, by the channel's share of In among In and Ga", "what_changes": "the channel's share of In among In and Ga, and with it the glass's own bonds and built-in field, as it rearranged when its cations were replaced. So a change between members is partly an accident of this small cell, and needn't have the sign of the mean over a film", "about": "These values are gathered from the members' own records, and the series may have further members that aren't given here. A pair of members is compared in the methods that have both. The methods disagree on it if two put it in opposite orders, each by more than any stated margin, and it's otherwise too close to tell if one is within that margin. Signs are counted likewise. A percentage is null where the mean size is within the margin. Agreement between methods doesn't show that they're right.", "quantities": [{"quantity": "the barrier from the start, in eV", "methods_and_checks": ["Plane-wave PAW DFT, with waves that fade out about a cutoff of 510 eV and end at 561, the one k-point (¼, ¼, ¼) and 0.01 eV of Gaussian smearing. A learned potential proposed each route, and r²SCAN and HSE06 each relaxed its ends and its elastic band, unless a member's note says otherwise. The other hybrids are single points on HSE06's path, and the other functionals on r²SCAN's. Each member has its own lowest route, so the partner atoms can differ, as well as what the series changes. A route has a start and an end. Each is this route's own local minimum, with the reactants or the products side by side, and their lowest form can lie well under it. Against 10 measured activation energies of H₂'s reaction with dangling bonds and of the H's loss, with zero-point terms, HSE06 was 0.35 eV off on average (16% of their size). That missed our marks, but beat predicting no change between like cases. The others' mean misses were: HISS 0.36 eV (17%), r²SCAN 0.39 eV (18%). At the Si and Ge of a channel, its barriers counted from H₂ in the gas were on average 0.33 eV too low (21%), and its energies to free an H atom 0.48 eV too high (18%). Some of the measured barriers count from H₂ dissolved in the oxide, which could move that first error by 0.1 eV (6%) either way. Those are all in Si, SiGe, SiC or SiO₂, and no other material's, passivant's or step's energy was checked."], "members": [{"member": "25%: a vacancy of O, with amorphous InGa₃Zn₂O₈", "note": "In HSE06 and r²SCAN an atom over 5 Å away moves by over 0.4 Å between the ends, so the energies may include a change in the stack itself. The two paths differ in whether Ga39–O72 changes, so some of the functionals' spread may come from that."}, {"member": "50%: a vacancy of O, with amorphous InGaZnO₄", "note": "In r²SCAN another route's start, with the reactants placed otherwise, lies 0.51 eV under this one's, so the barrier from there is that much higher. The two paths differ in whether Ga6–O258 changes, so some of the functionals' spread may come from that.", "HSE06": 1.09, "HISS": 1.26, "r²SCAN": 0.91}]}, {"quantity": "the reverse barrier, in eV", "methods_and_checks": ["Plane-wave PAW DFT, with waves that fade out about a cutoff of 510 eV and end at 561, the one k-point (¼, ¼, ¼) and 0.01 eV of Gaussian smearing. A learned potential proposed each route, and r²SCAN and HSE06 each relaxed its ends and its elastic band, unless a member's note says otherwise. The other hybrids are single points on HSE06's path, and the other functionals on r²SCAN's. Each member has its own lowest route, so the partner atoms can differ, as well as what the series changes. A route has a start and an end. Each is this route's own local minimum, with the reactants or the products side by side, and their lowest form can lie well under it. Against 10 measured activation energies of H₂'s reaction with dangling bonds and of the H's loss, with zero-point terms, HSE06 was 0.35 eV off on average (16% of their size). That missed our marks, but beat predicting no change between like cases. The others' mean misses were: HISS 0.36 eV (17%), r²SCAN 0.39 eV (18%). At the Si and Ge of a channel, its barriers counted from H₂ in the gas were on average 0.33 eV too low (21%), and its energies to free an H atom 0.48 eV too high (18%). Some of the measured barriers count from H₂ dissolved in the oxide, which could move that first error by 0.1 eV (6%) either way. Those are all in Si, SiGe, SiC or SiO₂, and no other material's, passivant's or step's energy was checked."], "members": [{"member": "25%: a vacancy of O, with amorphous InGa₃Zn₂O₈", "note": "In HSE06 and r²SCAN an atom over 5 Å away moves by over 0.4 Å between the ends, so the energies may include a change in the stack itself. The two paths differ in whether Ga39–O72 changes, so some of the functionals' spread may come from that.", "HSE06": 0.2, "HISS": 0.26, "r²SCAN": 0.21}, {"member": "50%: a vacancy of O, with amorphous InGaZnO₄", "note": "In r²SCAN another route's start, with the reactants placed otherwise, lies 0.51 eV under this one's, so the barrier from there is that much higher. The two paths differ in whether Ga6–O258 changes, so some of the functionals' spread may come from that.", "HSE06": 0.26, "HISS": 0.34, "r²SCAN": 0.2}], "agreement": {"margin": 0.05, "all methods": {"on_each_member's_sign": {"agree": 2, "disagree": 0}, "on_each_pair's_order": {"agree": 0, "disagree": 0, "too_close_to_tell": 1}}, "HISS against HSE06": {"on_each_member's_sign": {"agree": 2, "disagree": 0}, "on_each_pair's_order": {"agree": 1, "disagree": 0}, "mean_difference": 0.07, "mean_absolute_difference_as_percent_of_the_mean_size": 30.4, "mean_absolute_difference_in_changes_between_members_as_percent_of_their_mean_size": 33.3}, "r²SCAN against HSE06": {"on_each_member's_sign": {"agree": 2, "disagree": 0}, "on_each_pair's_order": {"agree": 0, "disagree": 0, "too_close_to_tell": 1}, "mean_difference": -0.025, "mean_absolute_difference_as_percent_of_the_mean_size": 15.2, "mean_absolute_difference_in_changes_between_members_as_percent_of_their_mean_size": 116.7}}}, {"quantity": "the reaction energy, in eV", "methods_and_checks": ["Plane-wave PAW DFT, with waves that fade out about a cutoff of 510 eV and end at 561, the one k-point (¼, ¼, ¼) and 0.01 eV of Gaussian smearing. A learned potential proposed each route, and r²SCAN and HSE06 each relaxed its ends and its elastic band, unless a member's note says otherwise. The other hybrids are single points on HSE06's path, and the other functionals on r²SCAN's. Each member has its own lowest route, so the partner atoms can differ, as well as what the series changes. A route has a start and an end. Each is this route's own local minimum, with the reactants or the products side by side, and their lowest form can lie well under it. Against 10 measured activation energies of H₂'s reaction with dangling bonds and of the H's loss, with zero-point terms, HSE06 was 0.35 eV off on average (16% of their size). That missed our marks, but beat predicting no change between like cases. The others' mean misses were: HISS 0.36 eV (17%), r²SCAN 0.39 eV (18%). At the Si and Ge of a channel, its barriers counted from H₂ in the gas were on average 0.33 eV too low (21%), and its energies to free an H atom 0.48 eV too high (18%). Some of the measured barriers count from H₂ dissolved in the oxide, which could move that first error by 0.1 eV (6%) either way. Those are all in Si, SiGe, SiC or SiO₂, and no other material's, passivant's or step's energy was checked."], "members": [{"member": "25%: a vacancy of O, with amorphous InGa₃Zn₂O₈", "note": "In HSE06 and r²SCAN an atom over 5 Å away moves by over 0.4 Å between the ends, so the energies may include a change in the stack itself. The two paths differ in whether Ga39–O72 changes, so some of the functionals' spread may come from that."}, {"member": "50%: a vacancy of O, with amorphous InGaZnO₄", "note": "In r²SCAN another route's start, with the reactants placed otherwise, lies 0.51 eV under this one's, so the barrier from there is that much higher. The two paths differ in whether Ga6–O258 changes, so some of the functionals' spread may come from that.", "HSE06": 0.83, "HISS": 0.92, "r²SCAN": 0.71}]}]}